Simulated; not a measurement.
{"formula": "La2Pd4Al3Si", "space_group": "P-4m2", "property": "plasma frequency and Fermi velocity", "method": {"name": "r²SCAN", "program": "The DFT code and BoltzTraP2 26.3.1", "known_error": "In our tests on 28 metals, its plasma frequencies missed the measured ones by 13% in the median and were mostly too high, most of all in the magnets Fe and FeSn, at 1.7 and 2.6 times the measured."}, "notes": ["BoltzTraP2 interpolated the bands from 276 irreducible k-points. The sums over the Fermi surface are at 300 K, without spin–orbit coupling. The plasma frequency is Drude's, unscreened. All electrons are taken to have one mean free path λ, which isn't calculated. Correlations that make electrons heavier are left out."], "values": {"plasma_frequency_eV": 4.04, "rms_fermi_velocity_1e5_m_per_s": 4.31, "resistivity_times_mean_free_path_1e-16_ohm_m2": 14.0, "lowest_plasma_frequency_eV": 2.85, "highest_plasma_frequency_eV": 4.52, "resistivity_times_mean_free_path_along_best_axis_1e-16_ohm_m2": 11.0, "resistivity_times_mean_free_path_along_worst_axis_1e-16_ohm_m2": 30.5}, "structure": {"cell": {"a": 4.392, "c": 10.047}, "sites": [["La", "2g", 0, 0.5, 0.2545], ["Pd", "1a", 0, 0, 0], ["Pd", "1b", 0.5, 0.5, 0], ["Pd", "2g", 0, 0.5, 0.6233], ["Al", "1c", 0.5, 0.5, 0.5], ["Al", "2g", 0, 0.5, 0.8777], ["Si", "1d", 0, 0, 0.5]], "relaxed_in": "r²SCAN", "starting_structure": "a calculated one from the Alexandria database"}, "ground_state": {"method": "r²SCAN", "program": "dft", "energy_above_hull_meV_per_atom": 39, "magnetic_order": "none"}, "notes_on_the_results": {"notes": ["The plasma frequency is 4.52 eV in the ab plane and 2.85 along c, with a root mean square of 4.04. On their own k-mesh, these sums have 0.65 states per eV and atom at the Fermi level.", "The resistivity times λ is 11.0 × 10⁻¹⁶ Ω m² in the ab plane and 30.5 along c, with a harmonic mean of 14.0."]}, "run_times": {"this_property": ["r²SCAN single point with band energies (10 atoms, 256 k-points, bands at 50 k-points): 25 s on 4 vCPUs (AMD EPYC).", "r²SCAN single point with band energies, 4 runs (10 atoms, 256 k-points): from 12 s (bands at 126 k-points) to 23 s (bands at 320 k-points) on 16 vCPUs (AMD EPYC), summing to 75 s.", "BoltzTraP2, band interpolation and Boltzmann transport, 3 runs (10 atoms, 8 bands): from 3 s (50 irreducible k-points) to 5 s (276 irreducible k-points) on 4 vCPUs (AMD EPYC), summing to 12 s.", "Together these used 22 vCPU-minutes."]}}